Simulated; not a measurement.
{"formula": "ZrS2", "space_group": "P-3m1", "property": "the optical frequencies, with the atoms that move in each", "method": {"name": "lattice dynamics at Γ, starting from the crystal as relaxed in PBEsol", "program": "our DFT code", "run_in": "PBEsol", "as_run": ["Our DFT code calculated the vibrations at Γ by perturbation theory in PBEsol, for the relaxed crystal."], "in_general": "The harmonic frequencies at the zone centre of the primitive cell are calculated in the ground state's own method and magnetic order, for a metal or an insulator. They leave out the longitudinal shift, anharmonicity and the rest of the zone, so they can't show that a crystal is stable. Against 15 or more crystals' measurements, r²SCAN's and HSE06's highest frequency was typically 2 or 3% off, more if soft. Our DFT code gives the force constants, or VASP the forces on displaced atoms, from which our own scripts take them. The scripts impose the crystal's symmetry and the acoustic sum rule, and find the modes."}, "notes": ["Our DFT code calculated the vibrations at Γ by perturbation theory in PBEsol, for the relaxed crystal."], "values": {"lowest_optical_vibration_at_Γ_in_cm⁻¹": 159, "highest_vibration_at_Γ_without_the_longitudinal_shift_in_cm⁻¹": 323}, "structure": {"cell": {"a": 3.628, "c": 5.886}, "sites": [["Zr", "1a", 0, 0, 0], ["S", "2d", "1/3", "2/3", 0.2468]], "relaxed_in": "PBEsol", "starting_structure": "a calculated one from the Materials Project"}, "notes_on_the_results": {"notes": ["Optical vibrations at Γ in cm⁻¹, each with the element that has the largest share of its kinetic energy: 159 (×2, 59% S), 250 (×2, 100% S), 313 (100% S), 323 (59% S). In a polar crystal these are the transverse frequencies.", "Each element's frequency in cm⁻¹, if one of its atoms moved in every primitive cell, all in step, with the other atoms held, as a root mean square over sites and directions: Zr 146 and S 229. That leaves out the forces between an atom and its own copies, the nearest 3.6 Å away, so an atom that moved alone could be far faster. The root mean square of all the frequencies at Γ, with the three acoustic ones as zero, is 205 cm⁻¹."]}, "run_times": {"this_calculation": ["Our DFT code, PBEsol DFPT Γ-point phonons with their ground state (3 atoms, 288 k-points): 5 s on 4 vCPUs (AMD EPYC)."]}}